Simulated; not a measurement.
{"formula": "HgNF", "space_group": "P2_1/c", "property": "spin–orbit splittings at the band edges", "method": {"name": "r²SCAN with spin–orbit coupling", "program": "dft", "known_error": "In our tests on 11 semiconductors with no atom heavier than tellurium, r²SCAN's split-off energies were typically 5% under the measured ones (in Carrier and Wei, arXiv:cond-mat/0403409), while its gaps are usually too narrow, and its spin splittings have had only one test against measurement (Sakano et al., arXiv:1205.3005)."}, "notes": ["The bands, and so the gap, were made self-consistent with spin–orbit coupling, with no atom moved.", "The crystal has an inversion, which with time reversal keeps every level twofold, so no band's spins are split.", "Coordinates of k are in the reciprocal axes of the conventional cell.", "The remaining notes are on the crystal's structure and ground state.", "The gap in r²SCAN+rVV10 is typically 20 to 30% too narrow, by our tests."], "values": {"r²SCAN_gap_without_the_coupling_eV": 2.36, "r²SCAN_gap_with_the_coupling_eV": 2.34, "valence_top_at": "near k = (0, 0.46, 0)", "conduction_bottom_at": "Γ", "valence_spin_splitting_meV": 0, "valence_spin_splitting_coefficient_α_eV_Å": 0, "conduction_spin_splitting_meV": 0, "conduction_spin_splitting_coefficient_α_eV_Å": 0}, "structure": {"cell": {"a": 6.725, "b": 3.563, "c": 10.895, "beta": 114.21}, "sites": [["Hg", "4e", 0.054, 0.1686, 0.1118], ["N", "4e", 0.4587, -0.0225, 0.5334], ["F", "4e", 0.1794, 0.5787, 0.268]], "relaxed_in": "r²SCAN+rVV10", "starting_structure": "a calculated one from the Alexandria database"}, "ground_state": {"method": "r²SCAN+rVV10", "program": "dft", "energy_above_hull_meV_per_atom": 101, "magnetic_order": "none"}, "notes_on_the_results": {"notes": ["Without the coupling, neither edge is a threefold level that lies clear of the other bands, so no split-off energy is given."]}, "run_times": {"this_property": ["r²SCAN single point, 2 runs (12 atoms): 14 s (48 k-points) and 17 s (168 k-points) on 4 vCPUs (Intel Xeon).", "r²SCAN single point with band energies (12 atoms, 48 k-points, bands at 102 k-points): 9 s on 16 vCPUs (Intel Xeon).", "r²SCAN single point with band energies (12 atoms, 48 k-points, bands at 37 k-points): 10 s on 4 vCPUs (Intel Xeon).", "r²SCAN+SOC single point with band energies (12 atoms, 48 k-points, with a search for the band edges over many further k-points): 13 s on 16 vCPUs (Intel Xeon).", "Together these used 8.6 vCPU-minutes."]}}